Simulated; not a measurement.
{"formula": "C2H14B2N2", "space_group": "P2_1/c", "property": "Bader charges", "method": {"name": "r²SCAN+rVV10, with Bader's analysis of the density", "program": "our DFT code", "known_error": "In our tests on over 100 crystals, our DFT code's and VASP's mean charges of an element differed by 0.01 e in the median, and by about 0.3 e at most, in perchlorates, where our DFT code's match a calculation with all the electrons."}, "notes": ["Sites are numbered by element in the order of the structure's list, and are given only where an element's atoms differ by 0.05 e or more.", "A Bader charge is not an oxidation state: in a salt it's usually smaller, and in an alloy it also counts how the atoms share the space.", "Our own script averages the atoms' charges, and gives any maximum of the density on a bond between two like atoms of a non-metal or metalloid to those atoms.", "The remaining notes are on the crystal's structure and ground state.", "In a crystal of molecules, the gap in r²SCAN+rVV10 was typically 35 to 45% narrower than by G₀W₀ in our tests."], "structure": {"cell": {"a": 8.562, "b": 8.43, "c": 8.78, "beta": 96.07}, "sites": [["C", "4e", 0.1447, 0.1943, 0.3077], ["C", "4e", 0.2778, 0.6171, 0.3859], ["H", "4e", 0.0555, 0.1878, 0.3869], ["H", "4e", 0.0907, 0.1681, 0.1927], ["H", "4e", 0.0938, 0.6073, 0.923], ["H", "4e", 0.1614, 0.6317, 0.7105], ["H", "4e", 0.1704, 0.6015, 0.4411], ["H", "4e", 0.1964, 0.1877, 0.8095], ["H", "4e", 0.2531, 0.594, 0.2635], ["H", "4e", 0.3206, 0.1012, 0.4588], ["H", "4e", 0.3543, 0.0884, 0.281], ["H", "4e", 0.358, 0.7031, 0.0226], ["H", "4e", 0.3669, 0.5339, 0.4345], ["H", "4e", 0.4085, 0.2066, 0.1023], ["H", "4e", 0.453, 0.0618, 0.6362], ["H", "4e", 0.4769, 0.7156, 0.6994], ["B", "4e", 0.2016, 0.6009, 0.8438], ["B", "4e", 0.4978, 0.6961, 0.8377], ["N", "4e", 0.2674, 0.0746, 0.3515], ["N", "4e", 0.3358, 0.7182, 0.9067]], "relaxed_in": "r²SCAN+rVV10", "starting_structure": "a measured one from the Crystallography Open Database"}, "values": {"mean_charges_e": {"C": 0.29, "H": -0.12, "B": 1.99, "N": -1.43}, "charges_of_unlike_sites_e": {"H1": 0.06, "H2": 0.05, "H3": -0.65, "H4": -0.65, "H5": 0.03, "H6": 0.05, "H7": 0.03, "H8": 0.44, "H9": 0.44, "H10": 0.39, "H11": 0.04, "H12": -0.65, "H13": -0.65, "H14": -0.64, "B1": 2.05, "B2": 1.93, "N1": -1.32, "N2": -1.54}, "mean_basin_volumes_Å3": {"C": 9.3, "H": 7.6, "B": 2.7, "N": 11.2}}, "ground_state": {"method": "r²SCAN+rVV10", "program": "our DFT code", "energy_above_hull_meV_per_atom": 149, "magnetic_order": "none"}, "notes_on_the_results": {"notes": ["The basins leave out 3% of the cell, where the density is under 0.001 electrons per bohr³.", "The remaining notes are on the crystal's structure and ground state.", "Its volume ends 5% smaller than in the measured structure from which it began. The calculation leaves out thermal and zero-point expansion."]}, "run_times": {"this_property": ["Our DFT code, r²SCAN+rVV10 single point with Bader charges (80 atoms, 72 k-points): 27 s on 16 vCPUs (AMD EPYC)."]}}